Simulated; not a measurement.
{"formula": "NbNiRuPt", "space_group": "Pmmm", "property": "optical response and colour of a metal", "method": {"name": "r²SCAN", "program": "dft", "known_error": "In our tests on 21 metals, its reflectance near 633 nm missed the measured one by 4 percentage points in the median, but by 19 to 28 in copper, TiN and AuAl₂, and in an earlier test by 38 in VN."}, "notes": ["The spectrum is that of independent particles, without local fields or spin–orbit coupling. The free electrons' damping isn't calculated, but taken as 0.1 eV. The transitions between bands are smeared by 0.1 eV, and their lifetimes, which would smooth peaks and dips, are left out.", "A reflectance is a flat surface's at normal incidence, and the colour is that of its mirror reflection in daylight. They and ε are means over polarisations. The film is free-standing and has that mean ε, and the sunlight is AM1.5G. The sphere is far smaller than the wavelength, and a value for a range is a mean over photon energy.", "These are the figures of the magnetic order that is given, and can change much with that order. The plasma energy and colour can be far off if the moments are false.", "The lowest plasmon is taken as the first energy at which ε₁ rises through zero with an ε₂ under 2, or under 5 if that zero is sharp. The strongest peak of energy loss can lie far higher. Over 8 eV ε₁ often grazes zero, so the plasmon can be many eV wide, and another zero could have counted. Its energy hasn't been tested against measurement.", "The remaining notes are on the crystal's structure and ground state.", "r²SCAN can give a metal moments that are too large, or that the real one lacks, and can choose the wrong order."], "values": {"unscreened_plasma_energy_of_free_electrons_eV": 4.2, "least_unscreened_plasma_energy_over_polarisations_eV": 3.52, "polarisation_of_plasmon_and_onset": "along c", "lowest_plasmon_eV": 13.29, "interband_onset_eV": null, "reflectance_percent": {"450 nm": 63, "550 nm": 65, "633 nm": 65, "650 nm": 65}, "permittivity_at_633_nm": {"ε1": 3.3, "ε2": 47}, "interband_ε2": {"0.5 eV": 29, "0.75 eV": 31, "1 eV": 36, "1.25 eV": 49, "1.5 eV": 57, "2 eV": 45, "3 eV": 30, "5 eV": 7.8}, "colour_CIELAB": {"L*": 84, "a*": 0, "b*": 1, "C*": 1}, "sunlight_absorbed_by_an_opaque_piece_percent": 36, "daylight_through_a_10_nm_film_percent": 9, "width_of_hyperbolic_range_eV": 0.0, "absorption_of_a_small_sphere_in_water_um2_per_um3": {"400 to 700 nm": 7.3, "700 to 1350 nm": 2.2}, "mean_interband_ε2_from_800_to_2500_nm": 40}, "structure": {"cell": {"a": 3.716, "b": 3.769, "c": 4.028}, "sites": [["Nb", "1a", 0, 0, 0], ["Ni", "1g", 0, 0.5, 0.5], ["Ru", "1f", 0.5, 0.5, 0], ["Pt", "1d", 0.5, 0, 0.5]], "relaxed_in": "r²SCAN", "starting_structure": "a calculated one from the Alexandria database"}, "ground_state": {"method": "r²SCAN", "program": "dft", "energy_above_hull_meV_per_atom": 17, "magnetic_order": "ferromagnetic"}, "notes_on_the_results": {"notes": ["The free electrons' plasma energy is 4.20 eV (3.5 along a, 3.8 along b and 5.1 along c). The plasmon is given for light polarised along c, where the crystal conducts best. That polarisation's ε₁ first rises through zero at 0.87 eV, but with an ε₂ of 33 that is too damped to count as a plasmon. The lowest zero that is sharp, or has little loss, is the plasmon at 13.29 eV.", "Up to 8 eV, the mean ε₂ of the transitions between bands has a local peak of 57 at 1.5 eV. For light polarised along c, the ε₂ of the transitions between bands is already over 1 at 0.3 eV, the lowest energy that is looked at, so no onset is given. A clear window, in which it stays under 1 just above the plasmon, is looked for only where the plasmon lies under 5 eV.", "At 633 nm, depending on the polarisation, it reflects 65% along a, 68% along b and 62% along c, a contrast of 6 points.", "The absorption of a small sphere of it in water has no strong, clear peak between 0.5 and 5 eV, but rises to 53 μm² per μm³ by 5 eV. The sphere's plasmon needs ε₁ near −3.5 and a small ε₂.", "From 2.46 eV to 3.09 eV, ε₁ is negative for one polarisation and positive for another, and that is the widest of several such stretches. But to count as hyperbolic it has to be larger in size than ε₂ in both, and no such range is 0.05 eV wide. Within that stretch it comes nearest at 2.68 eV, where ε is −11 + 37i along a, −5.7 + 33i along b and 3.8 + 26i along c."]}, "run_times": {"this_property": ["r²SCAN single point with independent-particle optics (4 atoms, 4,050 k-points, 2,025-point k-mesh for the optics, 73 bands, k·p interpolation between the k-points, spin-polarised): 58 s on 16 vCPUs (AMD EPYC)."]}}